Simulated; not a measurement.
{"formula": "Sr3Mg8Zn3", "space_group": "Immm", "property": "plasma frequency and Fermi velocity", "method": {"name": "r²SCAN", "program": "The DFT code and BoltzTraP2 26.3.1", "known_error": "In our tests on 28 metals, its plasma frequencies missed the measured ones by 13% in the median and were mostly too high, most of all in the magnets Fe and FeSn, at 1.7 and 2.6 times the measured."}, "notes": ["BoltzTraP2 interpolated the bands from 1642 irreducible k-points. The sums over the Fermi surface are at 300 K, without spin–orbit coupling. The plasma frequency is Drude's, unscreened. All electrons are taken to have one mean free path λ, which isn't calculated. Correlations that make electrons heavier are left out."], "structure": {"cell": {"a": 4.853, "b": 10.965, "c": 14.17}, "sites": [["Sr", "2a", 0, 0, 0], ["Sr", "4i", 0, 0, 0.3325], ["Mg", "8l", 0, 0.2865, 0.1043], ["Mg", "8l", 0, 0.3474, 0.3182], ["Zn", "2d", 0.5, 0, 0.5], ["Zn", "4h", 0, 0.2462, 0.5]], "relaxed_in": "r²SCAN", "starting_structure": "a calculated one from the Alexandria database"}, "values": {"plasma_frequency_eV": 4.02, "rms_fermi_velocity_1e5_m_per_s": 5.87, "resistivity_times_mean_free_path_1e-16_ohm_m2": 19.1, "lowest_plasma_frequency_eV": 3.49, "highest_plasma_frequency_eV": 4.3, "resistivity_times_mean_free_path_along_best_axis_1e-16_ohm_m2": 16.8, "resistivity_times_mean_free_path_along_worst_axis_1e-16_ohm_m2": 24.9}, "ground_state": {"method": "r²SCAN", "program": "dft", "energy_above_hull_meV_per_atom": 71, "magnetic_order": "none"}, "notes_on_the_results": {"notes": ["The plasma frequency is 4.30 eV along c, 4.22 along a and 3.49 along b, with a root mean square of 4.02. On their own k-mesh, these sums have 0.48 states per eV and atom at the Fermi level.", "The resistivity times λ is 16.8 × 10⁻¹⁶ Ω m² along c, 17.4 along a and 24.9 along b, with a harmonic mean of 19.1."]}, "run_times": {"this_property": ["r²SCAN single point with band energies, 9 runs (14 atoms, 135 k-points): from 10 s (bands at 54 k-points) to 61 s (bands at 1,642 k-points) on 16 vCPUs, summing to 5.0 min.", "BoltzTraP2, band interpolation and Boltzmann transport, 5 runs (14 atoms, 9 bands): from 5 s (54 irreducible k-points) to 19 s (1,642 irreducible k-points) on 4 vCPUs (AMD EPYC), summing to 47 s.", "Together these used 83 vCPU-minutes."]}}